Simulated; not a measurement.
{"formula": "Cu2P7", "space_group": "C2/m", "property": "point defect", "of": {"defect": "Ge on P's site", "site": ["P", "8j", 0.1195, 0.3425, 0.1692]}, "method": {"name": "DD-RSH-CAM supercell at one k-point, with the atoms held where r²SCAN left them after a search in PBEsol, and corrected for its size", "program": "VASP 6.6.1, with our DFT code for the band gap and the permittivities, our DFT code for the step to the valence-band top, and pydefect 0.10.1 for the correction", "known_error": "Four deep acceptors' levels were 0.4 to 1.2 eV deeper than measured. Any check of this hybrid's levels against measurement, here or in the notes, used r²SCAN's step from the supercell's highest filled level to the valence-band top. None was repeated with the hybrid's own step, which is used here. That step is calculated in our DFT code, and is taken to be the same in VASP."}, "notes": ["Charges from +1 to −1 were calculated, in a supercell of 108 atoms whose images lie 12.6 Å apart. There, at one mean-value k-point, away from Γ, VASP relaxed ten defect structures with PBEsol, and then, with r²SCAN, the best at each charge that the defect held. A relaxation stops, often at its first step in the second functional, once it is predicted to gain under 4 meV more in the first or 8 meV in the second, and that gain is counted. One that runs out of steps may have up to 50 meV left. The size correction (after Kumagai and Oba) uses a static permittivity of 12.8 to 13.3 by axis. Of three sites it is on the one that is lowest at a charge of −1, by 0.35 and 0.36 eV in PBEsol. Its other charges were started only there, and on another site its levels may differ. Of the nine sites that P has, only three were calculated.", "Only the nearest neighbours are listed, so longer bonds may be left out."], "caution": "Some of these results are doubtful; see the notes after them.", "structure": {"cell": {"a": 12.646, "b": 7.243, "c": 14.646, "beta": 107.51}, "sites": [["Cu", "4i", 0.0337, 0, 0.3557], ["Cu", "4i", 0.1562, 0, 0.9669], ["Cu", "4i", 0.2813, 0, 0.5732], ["Cu", "4i", 0.3809, 0, 0.2061], ["P", "4i", 0.1042, 0, 0.796], ["P", "4i", 0.2233, 0, 0.4074], ["P", "4i", 0.3462, 0, 0.0442], ["P", "4i", 0.472, 0, 0.6445], ["P", "8j", 0.0192, 0.2538, 0.5781], ["P", "8j", 0.0924, 0.2646, 0.0181], ["P", "8j", 0.1195, 0.3425, 0.1692], ["P", "8j", 0.2017, 0.2422, 0.6225], ["P", "8j", 0.2053, 0.2346, 0.7758]], "relaxed_in": "r²SCAN", "starting_structure": "a calculated one from the Materials Project"}, "values": {"host_band_gap_eV": 1.28, "stable_charges": [0, -1], "further_charges_may_be_stable": true, "transition_levels": [{"charges": "0/-1", "above_valence_band_eV": null, "below_conduction_band_eV": null}]}, "ground_state": {"method": "r²SCAN", "program": "our DFT code", "energy_above_hull_meV_per_atom": 0, "magnetic_order": "none"}, "notes_on_the_results": {"notes": ["VASP then ran DD-RSH-CAM on three of the defect's structures and on the perfect cell, with the atoms held. Those are the states that were stable in r²SCAN or might become so, and the hybrid hasn't tested any other charge. The valence-band top is the perfect cell's highest level, moved by DD-RSH-CAM's own step from its k-point to the true top, and the gap of 1.3 eV is DD-RSH-CAM's by our DFT code. The step from the perfect cell's highest filled level to the valence-band top is 0.26 eV, by two DD-RSH-CAM runs in our DFT code on r²SCAN's structures: the perfect supercell at its one k-point, and the crystal's own cell on a k-mesh. Having only one k-point shifts that level, usually downwards through the exact exchange, and counting the step from it cancels that error. DD-RSH-CAM's share of exact exchange falls from 100% at short range to 8% at long range, which is the inverse of the crystal's electronic permittivity, and is half way between at 0.4 Å. In our tests DD-RSH-CAM gives Cu₂O its measured gap, but makes those of CuCl, CuBr and CuI 0.5 to 0.8 eV too wide.", "A carrier is widely spread in the hybrid. In so small a cell its exchange with itself and the size correction then make its level too deep, so that isn't settled. In our tests such acceptors came out 0.15 to 0.35 eV deeper than measured.", "A charge of +1 isn't counted, since its last carriers are probably the band's own, which only so small a cell holds near the defect.", "As the Fermi level rises through the gap, the defect's charge seems to go from +1 to 0, then −1. (+1/0) isn't settled, and came out 0.06 eV above the valence-band top and 1.22 eV below the conduction-band bottom. (0/−1) isn't settled, and came out 0.38 eV above the valence-band top and 0.90 eV below the conduction-band bottom.", "Counting from the valence-band top, the study from r²SCAN's energies, in HSE06's gap of 1.3 eV, has (0/−1) at 0.05 eV. That puts (0/−1) 1.24 eV below HSE06's conduction-band bottom.", "At a charge of −1, it has 3 P at 2.37 to 2.46 Å, where P had 3 P at 2.19 to 2.28 Å, and lies 0.3 Å off the site. At a charge of 0, with one unpaired electron and 36% of the atoms' spin on one Ge and one Cu, it has 3 P at 2.38 to 2.43 Å, where P had 3 P at 2.19 to 2.28 Å, and lies 0.3 Å off the site. At a charge of +1, it has 3 P at 2.40 Å and 1 Cu at 2.77 Å, where P had 3 P at 2.19 to 2.28 Å, and lies 0.4 Å off the site.", "At a charge of +1 and 0 a carrier has a wide orbital, which in so small a cell gains up to 0.12 eV too much by exchange with itself, so it may be bound that much less.", "The remaining notes are on the crystal's structure and ground state.", "At its size, the gap in r²SCAN is typically 20 to 40% too narrow, by our tests, and can be under half the real one."]}, "run_times": {"this_property": ["Our DFT code, r²SCAN DFPT permittivity and Born charges with their ground state (36 atoms, 64 k-points, further k-points of its own for the field's response): 5.2 min on 16 vCPUs (Intel Xeon).", "Our DFT code, RPA@r²SCAN dielectric matrix at one q-point with its ground state (36 atoms, 3 k-points, 2,668 empty bands, 100 eV screening cutoff): 5.8 min on 16 vCPUs (Intel Xeon).", "Our DFT code, DD-RSH-CAM single point (36 atoms, 30 k-points): 6.3 min on 32 vCPUs (Intel Xeon).", "Our DFT code, DD-RSH-CAM's screened stand-in single point with band energies (36 atoms, 30 k-points, bands at 1 k-point): 8.9 min on 32 vCPUs (Intel Xeon).", "Our DFT code, r²SCAN single point (36 atoms, 15 k-points): 27 s on 4 vCPUs (Intel Xeon Platinum 8223CL).", "Our DFT code, HSE06 single point with band energies (36 atoms, 30 k-points, bands at 1 k-point): 8.2 min on 32 vCPUs (Intel Xeon).", "Our DFT code, r²SCAN single point with band energies (36 atoms, 32 k-points, bands at 4 k-points): 19 s on 4 vCPUs (AMD EPYC 9R45).", "Our DFT code, r²SCAN DFPT Γ-point phonons, permittivity and Born charges with their ground state (36 atoms, 64 k-points, further k-points of its own for the field's response): 10 min on 16 vCPUs (Intel Xeon 6975P-C).", "pydefect, finite-size charge corrections, 11 runs: 2 to 3 s each on 4 vCPUs, summing to 23 s.", "Our DFT code, DD-RSH-CAM single point of the perfect supercell for the step to the valence-band top (108 atoms, 1 k-point): 58 s on 16 vCPUs (Intel Xeon).", "Our DFT code, DD-RSH-CAM single point with band edges for the step to the valence-band top (36 atoms, 32 k-points): 2.0 min on 16 vCPUs (Intel Xeon).", "Its runs, timed or not, include those on the perfect crystal, and the semilocal search for the defect's structures."]}}